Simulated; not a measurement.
{"formula": "HfPt9In2", "space_group": "P4/mmm", "property": "Bader charges", "method": {"name": "r²SCAN, with Bader's analysis of the density", "program": "our DFT code", "known_error": "In our tests on over 100 crystals, our DFT code's and VASP's mean charges of an element differed by 0.01 e in the median, and by about 0.3 e at most, in perchlorates, where our DFT code's match a calculation with all the electrons."}, "notes": ["Sites are numbered by element in the order of the structure's list, and are given only where an element's atoms differ by 0.05 e or more.", "A Bader charge is not an oxidation state: in a salt it's usually smaller, and in an alloy it also counts how the atoms share the space.", "Our own script averages the atoms' charges, and gives any maximum of the density on a bond between two like atoms of a non-metal or metalloid to those atoms.", "Electrons between the atoms, as in an electride, count as an atom's unless the density has a maximum there.", "The values leave out spin–orbit coupling."], "values": {"mean_charges_e": {"Hf": 2.01, "Pt": -0.47, "In": 1.12}, "charges_of_unlike_sites_e": {"Pt1": -0.57, "Pt2": -0.39, "Pt3": -0.41, "Pt4": -0.52}, "mean_basin_volumes_Å3": {"Hf": 11.2, "Pt": 17.4, "In": 12.9}}, "structure": {"cell": {"a": 4.015, "c": 12.01}, "sites": [["Hf", "1a", 0, 0, 0], ["Pt", "1c", 0.5, 0.5, 0], ["Pt", "2e", 0, 0.5, 0.5], ["Pt", "2h", 0.5, 0.5, 0.3323], ["Pt", "4i", 0, 0.5, 0.1631], ["In", "2g", 0, 0, 0.3349]], "relaxed_in": "r²SCAN", "starting_structure": "a calculated one from the Alexandria database"}, "ground_state": {"method": "r²SCAN", "program": "our DFT code", "energy_above_hull_meV_per_atom": 0, "magnetic_order": "none"}, "run_times": {"this_property": ["Our DFT code, r²SCAN single point with Bader charges (12 atoms, 432 k-points): 39 s on 4 vCPUs (AMD EPYC)."]}}